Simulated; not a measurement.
{"formula": "CoO", "space_group": "Fm-3m", "property": "sound speeds, the Debye temperature, and rough estimates of the thermal conductivity", "method": {"name": "Christoffel's equation for sound, starting from the crystal as relaxed in r²SCAN+rVV10", "program": "dft", "run_in": "r²SCAN+rVV10", "by_quantity": ["Debye temperature, longitudinal speed of sound, transverse speed of sound: r²SCAN+rVV10, from the elastic constants"], "in_general": "The elastic constants, from strained cells in the ground state's own method, give the speeds and the Debye temperature. Cahill's model gives the conductivity of a glass, and Slack's formula a rough one for the crystal, with no scattering calculated and the anharmonicity guessed from Poisson's ratio. In our test on 51 measured crystals, with r²SCAN's elastic constants, Slack's was typically off by a factor of 2.6, either way. The ground state's own program gives the stresses. Our own scripts fit the elastic constants to them, and apply the published formulas."}, "structure": {"cell": {"a": 4.216}, "sites": [["Co", "4a", 0, 0, 0], ["O", "4b", 0.5, 0.5, 0.5]], "relaxed_in": "r²SCAN+rVV10", "starting_structure": "a measured one from the Crystallography Open Database"}, "values": {"longitudinal_sound_speed_of_a_polycrystal_in_km/s": 6.7, "shear_sound_speed_of_a_polycrystal_in_km/s": 3.25, "Debye_mean_of_the_sound_speeds_in_km/s": 3.65, "highest_sound_speed_in_any_direction_in_km/s": 6.87, "lowest_sound_speed_in_any_direction_in_km/s": 3.09, "acoustic_impedance_of_a_polycrystal_in_MRayl": 44.5, "Debye_temperature_from_the_elastic_constants_in_K": 515, "least_lattice_thermal_conductivity_at_300_K_by_Cahill's_model_in_W/(m_K)": 1.32, "lattice_thermal_conductivity_at_300_K_by_Slack's_formula_in_W/(m_K)": 15.5}, "notes_on_the_results": {"notes": ["Sound, from the elastic constants by the DFT code's r²SCAN+rVV10: in a polycrystal 6.70 km/s lengthwise and 3.25 in shear, from a bulk modulus of 205 GPa, a shear modulus of 70.2 GPa and a density of 6.64 g/cm³. Its acoustic impedance is 44.5 MRayl.", "The three waves' speeds in km/s are 6.87, 3.09 and 3.09 along a. Over all directions they range from 3.09 to 6.87.", "Debye temperature: 515 K, from a mean speed of 3.65 km/s, which is over the single crystal's directions and weights the slowest waves most.", "Cahill's model gives 1.32 W/(m K) at 300 K for the conductivity that its lattice would have as a glass, which is roughly the least that it could have.", "Slack's formula gives 15 W/(m K) at 300 K, for 2 atoms in the primitive cell and a Grüneisen parameter of 2.10, which is only guessed from Poisson's ratio, 0.35. No scattering of phonons was calculated."]}, "run_times": {"this_calculation": ["r²SCAN+rVV10 relaxation in a fixed cell for the elastic constants, with its SCF unconverged, 5 runs (4 atoms, 1,372 k-points, spin-polarised): 27 s to 1.7 min each on 16 vCPUs, summing to 5.1 min.", "r²SCAN+rVV10 relaxation in a fixed cell for the elastic constants, 5 runs (4 atoms, 1,372 k-points, spin-polarised, 1 step): 18 s to 1.8 min each on 16 vCPUs, summing to 4.6 min.", "Together these used 2.6 vCPU-hours."]}}